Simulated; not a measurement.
{"formula": "AcPaMo2O8", "space_group": "I-4", "property": "electric field gradients and quadrupole couplings", "method": {"name": "r²SCAN+U (U = 2.7 eV on Mo)", "program": "dft", "known_error": "In our tests on 74 crystals, none a known magnet or with a U, 83 quadrupole couplings lay typically 10% from the measured ones, but small ones can be far off, and in four salts with nearly degenerate d orbitals Fe's Mössbauer splittings were mostly 1.6 to 3 times too large."}, "notes": ["The gradients are for atoms at rest. Vzz is the tensor's principal value of largest size. A coupling is the size of eQVzz/h, for the isotope's tabulated quadrupole moment Q (Stone, IAEA, INDC(NDS)-0833, 2021). A site's number counts its element's sites in the structure's order.", "Spin–orbit coupling is left out, which can move the gradients at and beside Pa. In our tests it moved some heavy elements' by next to nothing, and Bi's in Bi₂Se₃ by over half.", "We haven't compared a gradient at Ac with measurement, so the known error doesn't cover it.", "The gradients are those of the magnetic state, whose order, uneven filling of the orbitals or slight distortion can give a site a gradient or an asymmetry that the structure's symmetry forbids. Where it makes a site's atoms differ, the largest is given. An NQR line leaves out the hyperfine field of that order, which would split it.", "The remaining notes are on the crystal's structure and ground state.", "Few compounds of Pa have been made, so a missing competing phase is likelier than usual.", "The gap in r²SCAN+U may be too narrow, but a U on Mo or W can also open a gap in a crystal that is really a metal.", "r²SCAN+U can choose the wrong magnetic order, or give one to a crystal that really has none."], "caution": "The crystal's structure or ground state is in some doubt; see the notes after the results.", "structure": {"cell": {"a": 5.342, "c": 11.285}, "sites": [["Ac", "2a", 0, 0, 0], ["Pa", "2c", 0, 0.5, 0.25], ["Mo", "2b", 0, 0, 0.5], ["Mo", "2d", 0, 0.5, 0.75], ["O", "8g", 0.1663, 0.2499, 0.4004], ["O", "8g", 0.2014, 0.7455, 0.8348]], "relaxed_in": "r²SCAN+U (U = 2.7 eV on Mo)", "starting_structure": "a calculated one from the Alexandria database"}, "values": {"sites": {"Ac": {"Vzz_1e21_V_per_m2": -10.3, "asymmetry": 0.0}, "Pa": {"Vzz_1e21_V_per_m2": null}, "Mo1": {"Vzz_1e21_V_per_m2": -0.23, "asymmetry": 0.0, "isotope": "95Mo", "quadrupole_coupling_size_MHz": 0.124, "highest_NQR_line_MHz": 0.037}, "Mo2": {"Vzz_1e21_V_per_m2": 12.7, "asymmetry": 0.0, "isotope": "95Mo", "quadrupole_coupling_size_MHz": 6.74, "highest_NQR_line_MHz": 2.02}, "O1": {"Vzz_1e21_V_per_m2": 5.26, "asymmetry": 0.4, "Vzz_axis": "towards a neighbouring Mo", "isotope": "17O", "quadrupole_coupling_size_MHz": 3.25, "highest_NQR_line_MHz": 0.947}, "O2": {"Vzz_1e21_V_per_m2": 4.94, "asymmetry": 0.14, "Vzz_axis": "at 13° to its shortest bond (to Mo)", "isotope": "17O", "quadrupole_coupling_size_MHz": 3.06, "highest_NQR_line_MHz": 0.913}}}, "ground_state": {"method": "r²SCAN+U", "program": "dft", "energy_above_hull_meV_per_atom": 167, "magnetic_order": "ferromagnetic"}, "notes_on_the_results": {"notes": ["In 10²¹ V/m², Vzz comes out as −7.62 (asymmetry 0.00) at Pa. That isn't given as a value, since the f shell may be partly filled, and this calculation can't be relied on for which of its orbitals are filled.", "By Löwdin's projections, O1's p orbital along the axis of Vzz holds 1.53 electrons, and the two across it 1.67 each on average; O2's p orbital along the axis of Vzz holds 1.53 electrons, and the two across it 1.67 each on average. These counts move charge from anions to cations, so they compare only between sites with like neighbours, and to about 0.03 electron. In our tests an imbalance of under 0.2 electron followed the gradient poorly.", "The remaining notes are on the crystal's structure and ground state.", "The electrons with a U may settle in several states, and this is the lowest that a search found in this cell."]}, "run_times": {"this_property": ["r²SCAN+U single point with electric field gradients (12 atoms, 256 k-points, spin-polarised): 1.9 min on 4 vCPUs (Intel Xeon).", "r²SCAN+U single point (12 atoms, 256 k-points, spin-polarised): 2.0 min on 4 vCPUs (Intel Xeon).", "Together these used 16 vCPU-minutes."]}}